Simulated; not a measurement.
{"material": "amorphous Ga₂₉In₂₉Si₂₉Zn₁₃ oxide", "nominal_atomic_percent": {"Ga": 11.24, "In": 11.24, "O": 61.24, "Si": 11.24, "Zn": 5.04}, "how_its_cells_were_made": "The learned potential PET-MAD-S 1.6 cooled 6 melts of about 98 atoms (starting temperature 3600 to 4300 K) at 79 to 94 K/ps, with its pressure corrected to DFT's, to 45% of their starting temperature, and then to 300 K in a few ps. VASP, in r²SCAN+rVV10 without spin, then relaxed each glass's atoms and volume at 0 K. Springs kept the hot anions from pairing. So fast a quench leaves more disorder than a real glass has, and the composition may really crystallise or unmix.", "cell": "Number 6 of 6. One cell's values scatter about the glass's.", "atoms_in_the_cell": {"Ga": 11, "In": 11, "O": 60, "Si": 11, "Zn": 5}, "structure": {"method": "A learned potential's quench, last relaxed in r²SCAN+rVV10 by our DFT code.", "cubic_cell_side_angstrom": 10.722, "positions_angstrom": {"Ga": [[9.19, 5.33, 8.11], [1.02, 3.9, 1.2], [10.42, 7.25, 4.07], [5.87, 4.55, 9.75], [2.27, 0.49, 6.96], [8.46, 5.0, 5.12], [9.78, 0.71, 2.25], [3.71, 10.35, 9.85], [1.33, 6.47, 6.41], [3.38, 2.63, 2.92], [6.52, 9.85, 8.15]], "In": [[3.85, 8.73, 7.31], [0.44, 9.93, 4.72], [6.08, 7.69, 10.55], [9.39, 6.28, 0.98], [6.6, 1.29, 10.64], [1.4, 6.07, 9.39], [8.0, 8.8, 5.13], [1.1, 8.65, 1.18], [8.3, 1.41, 4.97], [6.63, 4.45, 1.83], [5.29, 1.82, 7.53]], "O": [[5.77, 6.97, 3.88], [6.67, 8.82, 2.16], [2.85, 9.92, 0.62], [0.53, 2.94, 7.37], [9.57, 8.98, 3.81], [5.01, 4.75, 5.42], [5.09, 10.48, 7.03], [3.17, 0.84, 3.16], [8.23, 2.23, 2.96], [0.33, 10.65, 1.25], [6.91, 0.88, 8.65], [2.29, 3.98, 9.13], [8.5, 6.82, 8.93], [1.86, 9.3, 3.24], [5.63, 6.24, 8.98], [5.01, 9.06, 9.29], [7.05, 4.42, 4.03], [7.22, 6.22, 0.75], [4.49, 9.2, 3.61], [4.45, 1.35, 9.8], [10.02, 8.0, 10.61], [2.03, 5.1, 2.24], [4.59, 4.63, 0.46], [0.14, 5.94, 7.74], [10.59, 2.74, 2.04], [6.86, 3.35, 0.04], [9.85, 9.17, 8.3], [9.73, 3.92, 4.38], [8.25, 0.09, 1.4], [0.64, 8.0, 5.59], [0.88, 5.69, 4.69], [5.04, 3.76, 8.3], [8.76, 4.61, 2.02], [8.71, 10.49, 6.36], [0.07, 7.1, 2.28], [2.61, 10.11, 8.36], [4.78, 7.05, 6.33], [6.07, 2.29, 5.52], [2.46, 4.75, 6.68], [2.6, 7.06, 7.77], [4.68, 7.44, 1.48], [2.24, 7.22, 0.09], [7.59, 9.04, 9.71], [7.84, 5.24, 6.83], [5.78, 0.56, 1.66], [7.03, 8.51, 6.93], [5.1, 3.3, 3.11], [8.75, 6.75, 4.74], [7.19, 10.53, 3.99], [2.49, 3.54, 4.2], [2.99, 2.15, 7.2], [10.2, 0.9, 4.03], [0.51, 0.1, 6.66], [0.18, 5.03, 0.06], [2.5, 2.65, 1.2], [8.74, 2.63, 6.54], [3.32, 6.21, 4.15], [9.76, 1.11, 8.51], [9.22, 3.71, 8.89], [2.83, 10.21, 5.45]], "Si": [[2.13, 5.07, 3.88], [9.02, 8.31, 9.38], [5.34, 8.11, 2.77], [3.15, 10.08, 3.83], [2.03, 3.47, 7.57], [9.35, 3.4, 2.92], [4.72, 6.27, 4.92], [9.85, 10.57, 7.51], [9.7, 2.6, 7.82], [5.79, 3.57, 4.59], [6.98, 10.46, 2.36]], "Zn": [[6.8, 6.72, 7.47], [3.37, 6.05, 1.08], [3.63, 3.05, 10.26], [2.03, 0.74, 1.35], [4.1, 5.46, 7.62]]}}, "density": {"method": "The volume that VASP's r²SCAN+rVV10 gave after the learned potential's quench.", "known_error": "It was 4% from the measured density (root mean square) in 45 oxide glasses and dense films.", "g_per_cm3": 4.88}, "thermal_conductivity": {"method": "Calculated by the harmonic theory of Allen and Feldman, in r²SCAN+rVV10 without spin, by our plane-wave PAW DFT code. That relaxed the cell's atoms again at its volume, to 0.003 eV/Å, and found its force constants by perturbation theory, at 500 eV and Γ. They were interpolated to 4×4×4 wavevectors, with the long-ranged forces of the Born charges. A mode's diffusivity sums its couplings to the others by the heat flux, and we gave that sum's delta function a Gaussian's standard deviation of 1.2 meV, which is four spacings of the lower half of the modes. The modes have Bose–Einstein statistics, and the structure is frozen at every temperature. Anharmonicity, the long free paths of sound waves, any electrons' heat and a film's interfaces are left out.", "known_error": "It usually reads low, and it failed its check on films. For about 55 bulk oxide glasses at room temperature, it gave a median 0.8 of the measured value, and 0.65 to 1.1 for eight in ten. About a quarter of those were measured as diffusivities, which we multiplied by our own heat capacities. For 19 oxide and nitride films the median was 0.8 too, but that range was 0.5 to 1.6, and it predicted the changes between one laboratory's films no better than assuming none. In–Zn and In–Ga–Zn oxides read 0.45 to 0.75, and no oxide of Hf or Zr could be checked. Other temperatures are nearly unchecked, and the cold values can be much lower still, as Si₃N₄'s was at 100 K.", "at_300_k_w_per_m_k": 0.712, "along_x_y_and_z_at_300_k_w_per_m_k": [0.664, 0.842, 0.63], "by_temperature_w_per_m_k": {"100 K": 0.412, "150 K": 0.535, "200 K": 0.616, "250 K": 0.672, "300 K": 0.712, "400 K": 0.763, "500 K": 0.792, "600 K": 0.81}}, "dielectric_response": {"method": "Perturbation theory in r²SCAN+rVV10 by our DFT code, on a shifted 2×2×2 mesh, with the ions' part from the harmonic modes at Γ. One soft mode can dominate that part in a cell.", "known_error": "These weren't themselves checked against measurements. In 356 oxide cells both constants were a median 2% above those of a method in VASP, whose static constant erred by about 25% against measured oxides. That one was 1.6 to 1.8 times too high for five of nine films with much La or Zr, and only 0.4 to 0.6 of the four highest measured constants, those of Nb₂O₅, SrTa₂O₆, LaLuO₃ and a bismuth borate.", "electronic_dielectric_constant": 3.39, "static_dielectric_constant": 10.8, "mean_born_charges_e": {"Ga": 2.84, "In": 3.21, "O": -1.89, "Si": 3.29, "Zn": 2.09}}, "run_times": ["r²SCAN+rVV10 relaxation, perturbation theory with a field and Allen–Feldman sums in our DFT code (98 atoms): 538 s on 16 vCPUs (AMD EPYC)."]}